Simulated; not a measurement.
{"formula": "Nb3AuN", "space_group": "Cmcm", "property": "electric field gradients and quadrupole couplings", "method": {"name": "r²SCAN", "program": "dft", "known_error": "These runs use's own PAW data, which differ from the ground state's."}, "notes": ["The gradients are for atoms at rest. Vzz is the tensor's principal value of largest size. A coupling is the size of eQVzz/h, for the isotope's tabulated quadrupole moment Q (Stone, IAEA, INDC(NDS)-0833, 2021). A site's number counts its element's sites in the structure's order.", "Spin–orbit coupling is left out, which can move the gradients at and beside Au. In our tests it moved some heavy elements' by next to nothing, and Bi's in Bi₂Se₃ by over half."], "caution": "Some of these results are doubtful; see the notes after them.", "structure": {"cell": {"a": 3.192, "b": 10.945, "c": 8.769}, "sites": [["Nb", "4c", 0, 0.0305, 0.25], ["Nb", "8f", 0, 0.375, 0.033], ["Au", "4c", 0, 0.751, 0.25], ["N", "4a", 0, 0, 0]], "relaxed_in": "r²SCAN", "starting_structure": "a calculated one from the Alexandria database"}, "values": {"sites": {"Nb1": {"Vzz_1e21_V_per_m2": 7.7, "asymmetry": 0.17, "isotope": "93Nb", "quadrupole_coupling_size_MHz": 59.6, "highest_NQR_line_MHz": 9.91}, "Nb2": {"Vzz_1e21_V_per_m2": 6.83, "asymmetry": 0.26, "isotope": "93Nb", "quadrupole_coupling_size_MHz": 52.9, "highest_NQR_line_MHz": 8.77}, "Au": {"Vzz_1e21_V_per_m2": 30.6, "asymmetry": 0.45, "Vzz_axis": "along a", "isotope": "197Au", "quadrupole_coupling_size_MHz": 404, "highest_NQR_line_MHz": 209}, "N": {"Vzz_1e21_V_per_m2": 0.64, "asymmetry": 0.71, "isotope": "14N", "quadrupole_coupling_size_MHz": 0.314, "highest_NQR_line_MHz": 0.291}}}, "ground_state": {"method": "r²SCAN", "program": "dft", "energy_above_hull_meV_per_atom": 56, "magnetic_order": "none"}, "notes_on_the_results": {"notes": ["By Löwdin's projections in the DFT code, Au's d orbitals hold 9.46 electrons, and dxy + dx²−y² − (dxz + dyz)/2 − dz² is −0.07, with z along the axis of Vzz. These counts move charge from anions to cations, so they compare only between sites with like neighbours, and to about 0.03 electron. A positive imbalance makes Vzz more positive, but uneven p orbitals, which aren't counted, often outweigh it.", "The gradient at Au is less sure than the known error says. Those of linear gold(I) were 11 to 38% too small, and those of square-planar gold(III) up to 1.9 mm/s off, most of all where the measured one is near zero.", "At Nb1, Nb2 and N, a coarser mesh of k-points may change the gradient by up to a quarter, or by 0.04 × 10²¹ V/m² where it is small."]}, "run_times": {"this_property": ["r²SCAN single point with electric field gradients (10 atoms, 2,880 k-points): 3.1 min on 4 vCPUs (Intel Xeon).", "r²SCAN single point with electric field gradients on a coarser k-mesh as a check (10 atoms, 1,280 k-points): 87 s on 4 vCPUs (Intel Xeon).", "r²SCAN single point (10 atoms, 648 k-points): 39 s on 4 vCPUs (Intel Xeon).", "Together these used 21 vCPU-minutes."]}}